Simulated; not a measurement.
{"material": "amorphous Al₇₃Zr₂₇ oxide", "nominal_atomic_percent": {"Al": 27.7, "O": 62.05, "Zr": 10.25}, "how_its_cells_were_made": "The learned potential PET-MAD-S 1.6 cooled 6 melts of about 101 atoms (starting temperature 3400 to 3800 K) at 74 to 84 K/ps, with its pressure corrected to DFT's, to 45% of their starting temperature, and then to 300 K in a few ps. VASP, in r²SCAN+rVV10 without spin, then relaxed each glass's atoms and volume at 0 K. Springs kept the hot anions from pairing. So fast a quench leaves more disorder than a real glass has, and the composition may really crystallise or unmix.", "cell": "Number 3 of 6. One cell's values scatter about the glass's.", "atoms_in_the_cell": {"Al": 28, "O": 64, "Zr": 11}, "structure": {"method": "A learned potential's quench, last relaxed in r²SCAN+rVV10 by our DFT code.", "cubic_cell_side_angstrom": 10.456, "positions_angstrom": {"Al": [[8.3, 7.19, 10.4], [0.77, 2.25, 8.25], [4.62, 3.34, 6.67], [7.55, 3.9, 7.2], [5.26, 10.07, 0.3], [9.52, 5.3, 4.27], [1.08, 7.62, 9.84], [5.09, 8.51, 6.79], [8.05, 6.84, 6.87], [6.09, 6.3, 8.51], [5.46, 6.97, 0.8], [5.62, 0.75, 7.99], [5.89, 1.21, 5.1], [7.79, 9.23, 1.9], [7.54, 3.42, 4.45], [2.15, 4.84, 5.17], [7.88, 9.78, 6.51], [1.56, 3.86, 0.54], [10.35, 8.9, 7.35], [7.61, 6.79, 3.43], [9.98, 5.54, 1.28], [4.94, 8.65, 4.03], [3.68, 2.26, 1.44], [2.24, 7.63, 5.32], [2.72, 10.34, 3.13], [3.32, 6.12, 7.91], [6.77, 1.63, 1.89], [3.44, 2.63, 4.14]], "O": [[2.79, 6.16, 4.07], [1.2, 10.3, 2.24], [6.26, 3.23, 5.94], [2.25, 0.03, 4.79], [1.8, 3.25, 4.33], [6.87, 8.32, 6.56], [1.89, 6.34, 8.94], [3.7, 1.3, 2.98], [4.23, 6.32, 1.89], [6.81, 0.72, 6.65], [10.11, 6.97, 0.11], [2.27, 6.15, 6.48], [7.1, 7.3, 1.49], [4.68, 7.22, 7.91], [4.77, 2.25, 8.13], [10.33, 1.18, 4.04], [0.35, 5.07, 5.39], [10.35, 0.71, 0.24], [8.36, 6.32, 5.12], [8.37, 8.46, 3.38], [9.07, 4.66, 8.0], [1.56, 8.78, 6.59], [5.02, 8.41, 0.03], [6.78, 1.98, 3.67], [4.18, 1.8, 5.6], [9.44, 9.45, 5.7], [1.15, 8.02, 3.87], [0.76, 9.12, 8.99], [8.62, 3.16, 5.97], [5.75, 10.02, 4.62], [9.83, 7.16, 7.3], [9.47, 1.95, 8.68], [1.41, 5.53, 1.39], [8.42, 5.33, 0.29], [1.29, 3.53, 7.0], [3.96, 8.18, 5.48], [4.23, 4.62, 7.95], [5.49, 2.44, 0.95], [6.8, 4.84, 3.58], [0.68, 1.17, 6.69], [9.33, 6.13, 2.78], [8.44, 9.01, 0.26], [4.43, 10.0, 7.48], [2.07, 8.35, 0.61], [3.73, 0.52, 0.49], [8.83, 9.73, 8.01], [7.04, 3.38, 8.87], [1.76, 2.22, 1.34], [6.79, 5.53, 7.09], [6.4, 0.3, 9.48], [4.05, 3.67, 2.78], [9.25, 3.59, 3.72], [0.69, 3.84, 9.37], [8.93, 0.12, 2.38], [5.57, 5.62, 10.06], [3.64, 8.85, 2.87], [10.2, 3.72, 1.17], [5.87, 7.19, 3.83], [3.31, 3.63, 0.14], [7.56, 7.17, 8.81], [3.89, 4.27, 5.3], [6.37, 10.34, 1.69], [8.18, 2.04, 0.83], [2.03, 1.12, 8.78]], "Zr": [[5.1, 3.6, 9.71], [0.07, 2.67, 5.35], [8.89, 3.59, 9.88], [4.83, 5.3, 3.62], [2.38, 7.16, 2.25], [10.21, 1.74, 2.03], [2.47, 0.17, 6.69], [10.12, 9.56, 3.79], [1.76, 10.44, 0.03], [0.44, 5.32, 7.67], [8.59, 0.31, 9.7]]}}, "density": {"method": "The volume that VASP's r²SCAN+rVV10 gave after the learned potential's quench.", "known_error": "It was 4% from the measured density (root mean square) in 45 oxide glasses and dense films.", "g_per_cm3": 4.04}, "thermal_conductivity": {"method": "Calculated by the harmonic theory of Allen and Feldman, in r²SCAN+rVV10 without spin, by our plane-wave PAW DFT code. That relaxed the cell's atoms again at its volume, to 0.003 eV/Å, and found its force constants by perturbation theory, at 500 eV and Γ. They were interpolated to 4×4×4 wavevectors, with the long-ranged forces of the Born charges. A mode's diffusivity sums its couplings to the others by the heat flux, and we gave that sum's delta function a Gaussian's standard deviation of 1.4 meV, which is four spacings of the lower half of the modes. The modes have Bose–Einstein statistics, and the structure is frozen at every temperature. Anharmonicity, the long free paths of sound waves, any electrons' heat and a film's interfaces are left out.", "known_error": "It usually reads low, and it failed its check on films. For about 55 bulk oxide glasses at room temperature, it gave a median 0.8 of the measured value, and 0.65 to 1.1 for eight in ten. About a quarter of those were measured as diffusivities, which we multiplied by our own heat capacities. For 19 oxide and nitride films the median was 0.8 too, but that range was 0.5 to 1.6, and it predicted the changes between one laboratory's films no better than assuming none. In–Zn and In–Ga–Zn oxides read 0.45 to 0.75, and no oxide of Hf or Zr could be checked. Other temperatures are nearly unchecked, and the cold values can be much lower still, as Si₃N₄'s was at 100 K.", "cautions": ["Some of these results are doubtful; see the notes after them."], "at_300_k_w_per_m_k": 1.28, "along_x_y_and_z_at_300_k_w_per_m_k": [1.28, 1.3, 1.26], "by_temperature_w_per_m_k": {"100 K": 0.522, "150 K": 0.799, "200 K": 1.01, "250 K": 1.17, "300 K": 1.28, "400 K": 1.43, "500 K": 1.51, "600 K": 1.56}, "notes_on_the_results": {"cautions": ["In this cell, halving or doubling the Gaussian changes the value at 100 K by 11%."]}}, "dielectric_response": {"method": "Perturbation theory in r²SCAN+rVV10 by our DFT code, on a shifted 2×2×2 mesh, with the ions' part from the harmonic modes at Γ. One soft mode can dominate that part in a cell.", "known_error": "These weren't themselves checked against measurements. In 356 oxide cells both constants were a median 2% above those of a method in VASP, whose static constant erred by about 25% against measured oxides. That one was 1.6 to 1.8 times too high for five of nine films with much La or Zr, and only 0.4 to 0.6 of the four highest measured constants, those of Nb₂O₅, SrTa₂O₆, LaLuO₃ and a bismuth borate.", "electronic_dielectric_constant": 3.46, "static_dielectric_constant": 12.9, "mean_born_charges_e": {"Al": 2.91, "O": -2.1, "Zr": 4.8}}, "run_times": ["r²SCAN+rVV10 relaxation, perturbation theory with a field and Allen–Feldman sums in our DFT code (103 atoms): 352 s on 16 vCPUs (AMD EPYC)."]}